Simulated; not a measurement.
{"formula": "AcCuO3", "space_group": "Pm-3m", "property": "plasma frequency and Fermi velocity", "method": {"name": "r²SCAN", "program": "The DFT code and BoltzTraP2 26.3.1", "known_error": "In our tests on 28 metals, its plasma frequencies missed the measured ones by 13% in the median and were mostly too high, most of all in the magnets Fe and FeSn, at 1.7 and 2.6 times the measured."}, "notes": ["BoltzTraP2 interpolated the bands from 165 irreducible k-points. The sums over the Fermi surface are at 300 K, without spin–orbit coupling. The plasma frequency is Drude's, unscreened. All electrons are taken to have one mean free path λ, which isn't calculated. Correlations that make electrons heavier are left out.", "These are the figures of the magnetic order that is given, and can change much with that order.", "The remaining notes are on the crystal's structure and ground state.", "Without a U, r²SCAN can turn an insulating oxide or halide with moments into a metal.", "r²SCAN can give a metal moments that are too large, or that the real one lacks, and can choose the wrong order."], "caution": "Some of these results are doubtful; see the notes after them.", "structure": {"cell": {"a": 3.914}, "sites": [["Cu", "1a", 0, 0, 0], ["Ac", "1b", 0.5, 0.5, 0.5], ["O", "3d", 0.5, 0, 0]], "relaxed_in": "r²SCAN", "starting_structure": "a calculated one from the Materials Project"}, "values": {"plasma_frequency_eV": 0.57, "rms_fermi_velocity_1e5_m_per_s": 1.75, "resistivity_times_mean_free_path_1e-16_ohm_m2": 289}, "ground_state": {"method": "r²SCAN", "program": "dft", "energy_above_hull_meV_per_atom": 0, "magnetic_order": "antiferromagnetic"}, "notes_on_the_results": {"notes": ["On their own k-mesh, these sums have 0.049 states per eV and atom at the Fermi level.", "In this method it has few carriers, whose number rests on a slight overlap of the bands, so these figures are only rough."]}, "run_times": {"this_property": ["r²SCAN single point with band energies (10 atoms, 9×9×9 k-mesh, bands at 35 k-points, spin-polarised): 32 s on 4 vCPUs (Intel Xeon).", "r²SCAN single point with band energies, 4 runs (10 atoms, 9×9×9 k-mesh, spin-polarised): from 19 s (bands at 72 k-points) to 45 s (bands at 320 k-points) on 16 vCPUs (Intel Xeon), summing to 1.9 min.", "BoltzTraP2, band interpolation and Boltzmann transport, 3 runs (10 atoms, 6 bands): from 4 s (35 irreducible k-points) to 5 s (165 irreducible k-points) on 4 vCPUs (AMD EPYC), summing to 13 s.", "Together these used 34 vCPU-minutes."]}}